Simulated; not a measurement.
{"formula": "LaYZn2As2O2", "space_group": "P4mm", "property": "elastic stiffness", "method": {"name": "r²SCAN, from the stresses under strains of about 1% with the atoms relaxed, at 0 K", "program": "dft", "known_error": "In our tests of r²SCAN on semiconductors and insulators without moments, the bulk modulus was typically 6% from the measured one (167 crystals), and the shear modulus 4%, mostly too high (57)."}, "notes": ["The constants are the independent ones, in Voigt's notation, with x along a and y in the plane of a and b.", "The first three moduli are a polycrystal's, as Hill's means of Reuss's and Voigt's bounds, and they give the sound speeds and the Debye temperature. The hydrostatic bulk modulus is a single crystal's, in the limit of zero pressure. The minimum conductivity is Cahill's estimate of what vibrations alone would carry in the same solid fully disordered, at high temperature, and isn't the crystal's.", "An elastically stable crystal can still have unstable vibrations.", "The remaining notes are on the crystal's structure and ground state.", "The gap in r²SCAN is typically 20 to 30% too narrow, by our tests."], "caution": "Some of these results are doubtful; see the notes after them.", "structure": {"cell": {"a": 4.014, "c": 9.005}, "sites": [["La", "1a", 0, 0, 0], ["Y", "1b", 0.5, 0.5, 0.2555], ["Zn", "2c", 0.5, 0, 0.6294], ["As", "1a", 0, 0, 0.456], ["As", "1b", 0.5, 0.5, 0.8042], ["O", "2c", 0.5, 0, 0.1415]], "relaxed_in": "r²SCAN", "starting_structure": "a calculated one from the Open Quantum Materials Database"}, "values": {"bulk_modulus_GPa": 78.2, "shear_modulus_GPa": 33.5, "young_modulus_GPa": 88.0, "poisson_ratio": 0.31, "elastically_stable": true, "elastic_constants_GPa": {"C11": 182, "C12": 36.0, "C13": 43.6, "C33": 109, "C44": 16.9, "C66": 44.7}, "density_g_per_cm3": 6.19, "hydrostatic_bulk_modulus_GPa": 76.4, "bulk_modulus_bounds_GPa": [76.4, 80.0], "shear_modulus_bounds_GPa": [28.0, 39.1], "universal_anisotropy_index": 2.0, "bulk_over_shear_modulus": 2.33, "young_moduli_along_x_y_z_GPa": [163, 163, 91.9], "linear_compressibilities_along_x_y_z_per_TPa": [3.28, 3.28, 6.54], "longitudinal_sound_speed_km_per_s": 4.46, "transverse_sound_speed_km_per_s": 2.33, "mean_sound_speed_km_per_s": 2.6, "debye_temperature_K": 295, "minimum_lattice_thermal_conductivity_W_per_m_K": 0.73}, "ground_state": {"method": "r²SCAN", "program": "dft", "energy_above_hull_meV_per_atom": 10, "magnetic_order": "none"}, "notes_on_the_results": {"notes": ["The crystal is so anisotropic that its polycrystal's shear modulus, and what follows from that, is only a rough guide."]}, "run_times": {"this_property": ["r²SCAN relaxation in a fixed cell for the elastic constants, 2 runs (8 atoms, 128 k-points): 18 s (6 steps) and 21 s (5 steps) on 16 vCPUs (AMD EPYC).", "r²SCAN relaxation in a fixed cell for the elastic constants, 3 runs (8 atoms, 128 k-points): from 22 s (2 steps) to 43 s (3 steps) on 4 vCPUs (AMD EPYC), summing to 1.8 min.", "Together these used 18 vCPU-minutes."]}}